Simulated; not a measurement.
{"formula": "TlBi(SeO4)2", "space_group": "R-3", "property": "relaxed structure and formation energy", "method": {"name": "r²SCAN", "program": "dft", "known_error": "On oxides and halides in our tests, it missed measured formation enthalpies by 0.07 eV per atom and volumes by 1% on average. Its competing phases and elements may have used any of our builds. Put on one zero, their energies agreed within 0.13 meV per atom in nine of ten, but about one magnetic run in fifty ended in another state."}, "notes": ["The values with spin–orbit coupling rest on a further run, with no atom moved. All the others leave it out. In our tests on four compounds of Pb, formation energies lay 0.12 eV per atom below measured enthalpies on average without the coupling, and 0.03 below with it.", "The hull is built from a list of measured and predicted phases of these elements, in the same method. Most of those were relaxed by a learned potential and then loosely by DFT, which in a few left the potential's cell as it was.", "Without spin–orbit coupling, which lowers free atoms of Tl, Pb, Bi and Po, the cohesive energy is too high.", "A label such as O1 counts that element's sites, in the structure's order.", "With spin–orbit coupling a gap in r²SCAN is usually too narrow, so it needn't be nearer the real one than the gap without."], "structure": {"cell": {"a": 5.305, "c": 24.467}, "sites": [["Tl", "3a", 0, 0, 0], ["Bi", "3b", 0, 0, 0.5], ["Se", "6c", 0, 0, 0.2477], ["O", "6c", 0, 0, 0.3139], ["O", "18f", -0.0036, 0.2916, 0.2239]], "relaxed_in": "r²SCAN", "before_relaxation": {"source": "a calculated one from the Alexandria database", "space_group": "R-3", "cell": {"a": 5.38, "c": 26.15}, "sites": [["Tl", "3a", 0, 0, 0], ["Bi", "3b", 0, 0, 0.5], ["Se", "6c", 0, 0, 0.2435], ["O", "6c", 0, 0, 0.3065], ["O", "18f", 0.0028, 0.2964, 0.2212]]}}, "values": {"formation_energy_eV_per_atom": -0.907, "energy_above_hull_meV_per_atom": 17, "cohesive_energy_eV_per_atom": 3.59, "band_gap_eV": 3.76, "gap_is_direct": true, "least_direct_gap_eV": 3.76, "density_g_per_cm3": 5.84, "volume_Å3_per_atom": 16.57, "magnetic_order": "none", "formation_energy_with_spin_orbit_eV_per_atom": -0.841, "band_gap_with_spin_orbit_eV": 3.25, "least_direct_gap_with_spin_orbit_eV": 3.25, "dimensions_of_bonding": 3, "is_polar": false, "nearest_neighbours_Å": {"Se–O": 1.62, "Bi–O": 2.36, "Tl–O": 3.1}, "neighbours": {"Tl": "12 O (6 at 3.10 and 6 at 3.26 Å) [distorted TlO₁₂ cuboctahedron]", "Bi": "6 O at 2.36 Å [BiO₆ octahedron]", "Se": "4 O (1 at 1.62 and 3 at 1.66 Å) [SeO₄ tetrahedron]", "O1": "1 Se at 1.62 Å and 3 Tl at 3.10 Å", "O2": "1 Se at 1.66 Å, 1 Bi at 2.36 Å (Se–O–Bi 130°) and 1 Tl at 3.26 Å"}, "lowest_mixture_of_other_formulas": [{"formula": "Bi2O(SeO4)2", "space_group": "P-1", "share_of_atoms": 0.361, "formation_energy_eV_per_atom": -0.986, "structure_is_by_analogy": true}, {"formula": "TlSeO4", "space_group": "R-3", "share_of_atoms": 0.333, "formation_energy_eV_per_atom": -0.776, "structure_is_by_analogy": true}, {"formula": "Bi2(SeO3)2(SeO4)", "space_group": "C2/c", "share_of_atoms": 0.208, "formation_energy_eV_per_atom": -1.01, "structure_is_from": "the Materials Project"}, {"formula": "Tl2SeO4", "space_group": "P2_12_12_1", "share_of_atoms": 0.097, "formation_energy_eV_per_atom": -0.91, "structure_is_from": "the Materials Project"}], "energy_above_that_mixture_meV_per_atom": 7}, "notes_on_the_results": {"notes": ["DFT reaches this structure both by itself and after a learned potential has taken the relaxation's first steps. No distortion of lower symmetry was looked for, except any that an order of spins or orbitals brings, so the crystal may be unstable against one.", "Through its 12 O, Tl shares edges with 6 Tl and 6 Se, and corners with 6 Bi. Through its 6 O, Bi shares corners with 6 Tl and 6 Se. Through its 4 O, Se shares edges with 3 Tl, and corners with 3 Bi.", "The formation energy is relative to hcp Tl, rhombohedral Bi, trigonal Se and O₂ molecules.", "The crystal lies 17 meV per atom above another structure of this formula, one built by analogy with a form of TlBiS₂O₈, in space group C2/c. That structure has a formation energy of −0.924 eV per atom and 15.6 Å³ per atom, and is listed with 24 atoms in its primitive cell. On its own mesh of k-points, that structure's gap is 3.7 eV in r²SCAN.", "No moments survive from a start with parallel spins.", "The band gap is direct, at Γ.", "Without spin–orbit coupling, a wide gap in r²SCAN of an oxide of Bi is typically within about 10% of the measured edge of absorption."]}, "run_times": {"relaxation_and_ground_state": ["The learned potential PET-MAD, first guess at the structure, which DFT may not use (12 atoms): 14 s on 4 vCPUs (Intel Xeon).", "r²SCAN single point, 3 runs (12 atoms): from 7 s (49 k-points, spin-polarised) to 9 s (32 k-points) on 4 vCPUs (Intel Xeon), summing to 24 s.", "r²SCAN relaxation, 3 runs (12 atoms): from 11 s (32 k-points, 6 steps) to 24 s (49 k-points, 9 steps) on 4 vCPUs (Intel Xeon), summing to 49 s.", "r²SCAN relaxation (12 atoms, 196 k-points, 2 steps): 13 s on 16 vCPUs (Intel Xeon).", "r²SCAN single point with band energies, 2 runs (12 atoms, 49 k-points): 7 s (bands at 3 k-points) and 20 s (bands at 46 k-points) on 4 vCPUs (Intel Xeon).", "r²SCAN+SOC single point with band energies, 2 runs (12 atoms, 32 k-points): 8 s (bands at 6 k-points) and 11 s (with a search for the band edges over many further k-points) on 16 vCPUs (Intel Xeon).", "Together these used 16 vCPU-minutes."]}}